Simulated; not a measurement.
{"formula": "Ca2FePdO6", "space_group": "C2/m", "property": "orbital make-up of the electronic states", "method": {"name": "r²SCAN+U (U = 2.5 eV on Fe), with Löwdin's projections of the states", "program": "our DFT code", "known_error": "In our tests on eleven compounds of Cr to Ni, VASP's U, which acts on other orbitals than our DFT code's, gave the d states 1 to 9 points more of the valence edge, in one made the lowest empty state another band's, and moved the d states' centre up by up to 0.4 eV and the anion's p down by up to 0.6 in the five where those were compared, while another choice of orbitals often changes a share by 10 to 60% of itself."}, "notes": ["Our DFT code projects the states on free atoms' orbitals, made orthogonal by Löwdin's method, and our own script averages over energy, so counts and shares are approximate.", "A shell's centre is the mean energy of the middle 80% of its filled states, over all its element's atoms, and its marks are the means around their 10% and 90% points. Its count includes its share of the bonds, so a formally empty shell has one too.", "What a shell has below the lowest energy that is counted, as in the 2s bands of N, O and F, is left out, so its count can be short.", "Energies are from the Fermi level, and states are counted down to −12 eV. A shell may have gaps between its marks, so its centre is a mean and needn't be a level. Weight in a distant band can pull a mark far out, and the centre too.", "The U lowers the filled states of the shell that it acts on and raises the empty ones, so these figures depend on its size.", "Densities of states are of both spins, and are converged to about 5%, except beside narrow peaks and in dips. Those at the Fermi level are averaged over about 0.1 eV, so beside a steep edge they take in its tail.", "The rest of the states lies in shells that aren't named, such as most elements' outer s, or in no orbital, as between the atoms. Most metals' empty p shells aren't projected on, so their neighbours' counts and shares take in part of that weight.", "The empty d shell of Ca is projected on for the shares, and not for the counts.", "The d shell of Ca is wide enough to take in part of the neighbours' states, so its weight at the Fermi level can be too high.", "The remaining notes are on the crystal's structure and ground state.", "r²SCAN+U can choose the wrong magnetic order, or give one to a crystal that really has none."], "caution": "The crystal's structure or ground state is in some doubt; see the notes after the results.", "structure": {"cell": {"a": 9.361, "b": 5.372, "c": 5.467, "beta": 125.19}, "sites": [["Ca", "4i", 0.2508, 0, 0.7645], ["Fe", "2a", 0, 0, 0], ["Pd", "2d", 0, 0.5, 0.5], ["O", "4i", 0.247, 0, 0.3417], ["O", "8j", 0.0557, 0.2478, 0.8105]], "relaxed_in": "r²SCAN+U (U = 2.5 eV on Fe)", "starting_structure": "a calculated one from the Alexandria database"}, "values": {"filled_shells": {"Fe 3d": {"electrons_per_atom": 5.6, "centre_eV": -5.64, "lower_mark_eV": -7.0, "upper_mark_eV": -1.8}, "Pd 4d": {"electrons_per_atom": 7.8, "centre_eV": -3.86, "lower_mark_eV": -6.1, "upper_mark_eV": -0.5}, "O 2p": {"electrons_per_atom": 5.1, "centre_eV": -2.49, "lower_mark_eV": -5.6, "upper_mark_eV": -0.5}}, "states_at_the_fermi_level_per_eV_per_atom": 0.38, "mean_states_per_eV_per_atom_in_ranges_from_the_fermi_level": {"−1.5 to 0 eV": 0.94, "−0.3 to 0 eV": 0.73, "0 to 0.3 eV": 0.26, "0 to 1.5 eV": 0.069}, "shares_at_the_fermi_level_percent": {"O 2p": 68, "Pd 4d": 18, "Fe 3d": 8, "Ca 3d": 2, "the rest": 4}, "states_at_the_fermi_level_per_eV_per_atom_of_its_element": {"Ca 3d": 0.042, "Fe 3d": 0.32, "Pd 4d": 0.67, "O 2p": 0.44}}, "ground_state": {"method": "r²SCAN+U", "program": "our DFT code", "energy_above_hull_meV_per_atom": 63, "magnetic_order": "antiferromagnetic", "kind_of_order_is_decided_in_this_method": false}, "notes_on_the_results": {"notes": ["Within 1.5 eV of the Fermi level the density of states, per eV and atom and averaged over about 0.1 eV, is highest (1.16) at −1.00 eV. It stays above half of that from −2.78 to −0.08 eV, which reaches beyond those 1.5 eV. Unaveraged, it is under 0.002, as in a gap or a very light band, from about +0.43 to +1.38 eV.", "The remaining notes are on the crystal's structure and ground state.", "The crystal's relaxation began in space group R-3 with 10 atoms in the primitive cell, and didn't keep that symmetry.", "Another structure of this formula, one from Alexandria in space group P2_1/c, lies 20 meV per atom below the crystal.", "The magnetic order is undecided, since the states that were compared may fill their orbitals differently.", "Against the structure on which the magnetic orders were first compared, the lowest one's relaxation strains the crystal by up to 2.7% and shifts atoms by up to 0.34 Å.", "The electrons with a U may settle in several states, and this is the lowest that a search found in this cell.", "The crystal comes out as a metal with its U, which suits insulators: a U favours moments, and an order of charges or orbitals that would open a gap can be missed."]}, "run_times": {"this_property": ["Our DFT code, r²SCAN+U single point with density of states, 2 runs (20 atoms, 256 k-points, 1,680-point k-mesh for the density of states, spin-polarised): 2.8 to 2.9 min each on 16 vCPUs (AMD EPYC).", "Of these, the runs added for the analysis of the shells (methods run: r²SCAN+U) used 44 vCPU-minutes.", "Of these, the runs added for the analysis of the Fermi level (methods run: r²SCAN+U) used 47 vCPU-minutes.", "A calculation may also rest on runs that weren't added for it."]}}